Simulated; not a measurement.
{"formula": "Li2CoGaF8", "space_group": "Cmmm", "property": "refractive index and optical absorption", "method": {"name": "r²SCAN+U by independent particles, moved to HSE06's gap, without excitons, local fields, phonons or spin–orbit coupling", "program": "dft", "known_error": "We have no test on magnets, and in our tests on 54 other crystals with direct gaps over 1.2 eV, it missed the refractive index measured below the gap by 3% on average."}, "notes": ["In a magnet one shift for all transitions is crude, and those within an ion's own shell, which colour many such crystals, are missing.", "The onsets share the error of HSE06's gap. In our tests on 44 magnetic insulators of 3d metals, HSE06 missed the measured gap, mostly an edge of absorption, by 0.7 eV on average, and was usually too wide.", "The remaining notes are on the crystal's structure and ground state.", "In our tests on five chlorides and bromides, the gap in r²SCAN with a U was up to 1.5 eV too narrow. We have tested no fluoride, whose gap may be several eV too narrow.", "r²SCAN+U can choose the wrong magnetic order, or give one to a crystal that really has none."], "caution": "Some of these results are doubtful; see the notes after them.", "structure": {"cell": {"a": 6.301, "b": 6.601, "c": 6.027}, "sites": [["Li", "4k", 0, 0, 0.2582], ["Co", "2b", 0.5, 0, 0], ["Ga", "2c", 0.5, 0, 0.5], ["F", "4g", 0.2108, 0, 0], ["F", "4h", 0.2086, 0, 0.5], ["F", "8n", 0, 0.3096, 0.2552]], "relaxed_in": "r²SCAN+U (U = 2.3 eV on Co)", "starting_structure": "a calculated one from the Alexandria database"}, "values": {"refractive_index_at_long_wavelengths": 1.52, "electronic_permittivity": 2.3, "refractive_index_at_589_nm": 1.54, "refractive_index_at_589_nm_by_polarisation": {"along a": 1.61, "along b": 1.47, "along c": 1.52}, "birefringence_at_long_wavelengths": 0.125, "birefringence_at_589_nm": 0.142, "abbe_number": 38, "onset_of_direct_absorption_at_1_per_μm_eV": 4.88, "onset_above_band_gap_eV": 0.53, "onset_of_direct_absorption_at_10_per_μm_eV": 5.11, "direct_absorption_at_589_nm_per_μm": 0, "efficiency_of_an_ideal_solar_cell_0.5_μm_thick_by_direct_absorption_percent": 0.0}, "ground_state": {"method": "r²SCAN+U", "program": "dft", "energy_above_hull_meV_per_atom": 1, "magnetic_order": "antiferromagnetic"}, "notes_on_the_results": {"notes": ["Every transition is moved up by 1.69 eV, which makes the least direct gap 4.37 eV, as in HSE06. That is also its band gap, to within 0.02 eV.", "The transition across r²SCAN+U's least direct gap is forbidden or nearly so: its Kane energy 2|p|²/m is under 0.01 eV. No transition at that point up to 3.0 eV higher has a mean Kane energy of 1 eV.", "Direct absorption that is under 1 per μm, but can still matter in a thick piece, begins at the least direct gap of 4.37 eV.", "Some polarisation reaches 1 per μm at 4.81 eV, and at 4.92 eV all of them do, a spread of 0.11 eV. By axis, it is first reached at 4.91 eV along a, 4.81 eV along b and 4.82 eV along c. In between, the strongest absorption falls back to 1.2 per μm, at 4.86 eV.", "Up to 11 eV, the mean ε₂, smoothed by 0.1 eV, has peaks of 2.0 at 5.4 eV, 1.2 at 7.5 eV and 1.1 at 8.0 eV.", "The order of its spins splits polarisations that the given structure makes alike, so the spread of the onsets is unsure, and the birefringence may owe something to that order."]}, "run_times": {"this_property": ["HSE06 single point with band energies (24 atoms, 30 k-points, bands at 7 k-points, spin-polarised): 31 s on 16 vCPUs (AMD EPYC).", "r²SCAN+U single point with independent-particle optics (24 atoms, 150 k-points, 163 bands, k·p interpolation between the k-points, spin-polarised): 51 s on 16 vCPUs (AMD EPYC).", "r²SCAN+U single point with independent-particle optics (24 atoms, 150 k-points, 1 k-point for the optics, 45 empty bands, spin-polarised): 32 s on 16 vCPUs (AMD EPYC).", "Together these used 30 vCPU-minutes."]}}